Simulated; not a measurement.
{"subject": "Diffusion of one Ta adatom on Rh(100)", "series": ["Adatoms on Rh(100), in which the adatom changes", "Ta adatoms on metals' fcc (100) faces, in which the substrate's metal changes"], "substrate": "The cell has Rh₈₀ and one adatom, in 10.71 × 10.71 Å at 90°, and is 23.1 Å high. It was cut from the fcc crystal (a = 3.788 Å in r²SCAN+rVV10), with close-packed rows along x, and its lowest 32 atoms are held. The clean slab was relaxed in each semilocal method, also from one random shake, which found nothing lower by over 0.02 eV. No other reconstruction was tried, whatever the real face does.", "method": {"r²SCAN+rVV10": "Plane-wave PAW in the DFT code, with a cutoff of 450 eV (the middle of a smooth one), 3 × 3 k-points centred on Γ, Gaussian smearing of 0.15 eV extrapolated to zero, and a dipole correction. Sites and saddles were run without spin, unless a test of each found a lower magnetic state. Each site and saddle is converged to 0.03 eV/Å on DFT's own forces, and each saddle's DFT curvature along its path is negative or nearly zero, unless a doubt says otherwise. Forces had an SCF tolerance of 1e-6 eV an atom, which is looser than the default. Each energy had the default, and the program's search for lower electronic states.", "PBEsol": "Converged in the same way at its own lattice constant (-0.2%), with a cutoff of 420 eV. Its points began at r²SCAN+rVV10's, and it had no search of its own for other sites or paths.", "RPBE": "Converged in the same way at its own lattice constant (+1.7%), with a cutoff of 420 eV. Its points began at r²SCAN+rVV10's, and it had no search of its own for other sites or paths.", "search": "The learned potential PET-MAD-S v1.6.0, corrected to this case's 18 r²SCAN+rVV10 points, proposed the structures. From 5 unlike places it found 1 site and traced 1 path between sites, and 2 exchanges with one surface atom, of which DFT followed the lowest if it came within about 0.6 eV of the hops. Every energy here is DFT's, but which sites a saddle joins, and the stability of each point in other directions, rest on that corrected potential.", "left_out": "The energies have no zero-point or thermal part, and no spin–orbit coupling. The cell is neutral, and the surface has no defects but those named."}, "known_errors": ["Against 87 measured barriers on flat faces, mostly of metals, r²SCAN+rVV10's median error is 26% (0.08 eV), more often too high than too low, which misses our mark of 20%. Between cases that share an adatom or a substrate and differ by over 0.1 eV, it has the right order in 169 of 186 pairs, with a mean error of 47% of the mean difference. The measurements have errors too, and those of different laboratories sometimes differ severalfold. On the 67 that all three have, the median errors are 25% in r²SCAN+rVV10, 26% in PBEsol and 19% in RPBE.", "Against 26 measured adsorption energies of metal atoms, nearly all on metals, r²SCAN+rVV10's median error is 26% (0.53 eV; always guessing the measured median gives 15%), and it binds too strongly in 21. That misses our mark of 10%.", "A harder search from other starts, begun on another potential, was made for 24 random cases of this sort. It changed none of 31 barriers by over 0.03 eV, and 2 more had a value in only one of the searches. Rearranged structures are only met by chance, and it met one over 0.1 eV below the usual search's lowest in 1 of those cases. In one its lowest site was 1.6 eV (20%) higher.", "In 15 random cases on flat metals, two more layers with a finer k-mesh and more vacuum changed barriers by a mean of 0.01 eV (2% of their mean size) and at most 0.03 eV, and adsorption energies by a mean of 0.04 eV (1% or less of their mean size) and at most 0.14 eV. In 1 case the larger cell gave no barrier. In one more the two cells' lowest sites were unlike structures, 2.8 eV apart.", "In 11 random cases on flat metals, a wider cell changed barriers by a mean of 0.01 eV (3% of their mean size) and at most 0.07 eV, and adsorption energies by a mean of 0.04 eV (1% of their mean size) and at most 0.11 eV. In one more the two cells' lowest sites were unlike structures, 1.1 eV apart."], "meanings": "An adsorption energy is from the clean slab and the free atom, and is negative where the atom binds. A barrier for hopping is the highest saddle on the lowest route that was found from the adatom's lowest site to a copy of it, less that site's energy. A structure counts as rearranged, and not as a site, if an atom of the slab has left its place, or if the adatom lies over 2 Å below where it would touch the slab from above (by covalent radii). In an exchange the adatom takes a surface atom's place, and that atom becomes the adatom. Its barrier also counts from the lowest site.", "doubts": ["Some of these results are doubtful; see the notes after them."], "energies_eV": {"barrier for hopping, in the easiest direction": {"r²SCAN+rVV10": 1.372, "PBEsol": 1.36, "RPBE": 1.278}, "barrier for exchange with a surface atom": {"r²SCAN+rVV10": 1.147, "PBEsol": 1.259, "RPBE": 1.009}, "adsorption energy": {"r²SCAN+rVV10": -8.901, "PBEsol": -9.425, "RPBE": -7.929}, "adsorption energy in the rearranged structure": {"r²SCAN+rVV10": -9.159}}, "agreement_between_methods": ["The barrier for hopping spans 0.094 eV among these 3 methods, or 7% of their mean size.", "The adsorption energy spans 1.496 eV among these 3 methods, or 17% of their mean size.", "Of the easiest hop and exchange, exchange is lower in r²SCAN+rVV10, PBEsol and RPBE.", "They agree on the sign of each energy that more than one of them gives."], "rates_per_second": {"about": "At 25, 100, 250 and 400 °C, for crossing one copy of that saddle from the site that its barrier counts from, by transition-state theory with no tunnelling or recrossing. Every method takes r²SCAN+rVV10's prefactors, which treat the adatom alone, on a held slab, as a quantum harmonic oscillator. The prefactors haven't been checked against measurements, and an error of 0.1 eV in a barrier changes a rate 49-fold at 25 °C and 5.6-fold at 400 °C.", "hopping, in the easiest direction": {"prefactor": "1.9e12, 2.0e12, 2.0e12, 2.0e12 (from vibrations of 3.1, 3.1 and 4.9 THz at the site, and 4.1 and 5.8 THz across the saddle)", "r²SCAN+rVV10": "1.3e-11, 5.8e-7, 1.2e-1, 1.0e2", "PBEsol": "2.0e-11, 8.4e-7, 1.5e-1, 1.3e2", "RPBE": "4.9e-10, 1.1e-5, 9.6e-1, 5.3e2", "fastest_over_slowest": "39, 19, 8, 5.1"}, "exchange with a surface atom": {"prefactor": "1.9e12, 2.0e12, 2.0e12, 2.0e12 (assumed to be that for hopping in the easiest direction, so these rates may be tenfold off or more)", "r²SCAN+rVV10": "8.0e-8, 6.3e-4, 1.7e1, 5.1e3", "PBEsol": "1.0e-9, 1.9e-5, 1.5e0, 7.3e2", "RPBE": "1.7e-5, 4.6e-2, 3.7e2, 5.5e4", "fastest_over_slowest": "1.7e4, 2.4e3, 2.6e2, 74"}}, "routes_in_r²SCAN+rVV10": {"barrier for hopping, in the easiest direction": "Routes of this height span the whole plane. On the corrected potential one of them has 1 move, of 2.7 Å, and advances by (0.0, 2.7) Å.", "barrier for exchange with a surface atom": "On the corrected potential the Rh atom that is pushed out ends 3.6 Å from where the adatom was."}, "sites_and_saddles_in_r²SCAN+rVV10": {"lowest site": {"place": "a fourfold hollow", "nearest_neighbours_A": "4 Rh at 2.41", "height_over_the_clean_slab's_outermost_atom_A": 1.54, "most_displaced_atom_of_the_slab": "Rh, by 0.12 Å", "adatom's_Bader_charge_e": 1.18, "adatom's_Hirshfeld_moment_muB": 0.0, "change_in_the_work_function_eV": -0.7, "atoms_around_the_adatom_A": "Ta 0.00 0.00 0.00; Rh -1.37 1.37 -1.42; Rh -1.37 -1.37 -1.42; Rh 1.37 -1.37 -1.42; Rh 1.37 1.37 -1.42; Rh 0.00 0.00 -3.32"}, "saddle of the hop": {"energy_over_the_lowest_site_eV": 1.372, "place": "a bridge", "nearest_neighbours_A": "2 Rh at 2.22", "height_over_the_clean_slab's_outermost_atom_A": 1.7, "most_displaced_atom_of_the_slab": "Rh, by 0.15 Å", "adatom's_Bader_charge_e": 1.02, "adatom's_Hirshfeld_moment_muB": 0.0, "change_in_the_work_function_eV": -0.71, "adatom's_rough_share_of_the_motion_along_the_path": 0.92, "atoms_around_the_adatom_A": "Ta 0.00 0.00 0.00; Rh 1.48 0.00 -1.65; Rh -1.48 0.00 -1.65; Rh -1.33 2.67 -1.66; Rh -1.33 -2.67 -1.66; Rh 1.34 -2.67 -1.66; Rh 1.34 2.67 -1.66; Rh 0.00 1.35 -3.50; Rh 0.00 -1.35 -3.50"}, "saddle of the exchange": {"energy_over_the_lowest_site_eV": 1.147, "nearest_neighbours_A": "3 Rh at 2.34, 1 Rh at 2.54, 1 Rh at 2.70", "height_over_the_clean_slab's_outermost_atom_A": 0.99, "most_displaced_atom_of_the_slab": "Rh, by 1.29 Å, with its neighbours 1 Ta at 2.34, 2 Rh at 2.45 Å", "adatom's_Bader_charge_e": 1.24, "adatom's_Hirshfeld_moment_muB": 0.0, "change_in_the_work_function_eV": -0.25, "adatom's_rough_share_of_the_motion_along_the_path": 0.34, "atoms_around_the_adatom_A": "Ta 0.00 0.00 0.00; Rh -1.66 -1.66 -0.05; Rh -1.20 1.81 -0.88; Rh 1.81 -1.20 -0.88; Rh 1.68 1.68 -0.89; Rh 0.27 0.27 -2.67; Rh 0.32 -2.38 -2.76; Rh -2.38 0.32 -2.76; Rh -0.98 -3.81 -0.99; Rh -3.81 -0.97 -0.99; Rh 2.98 0.31 -2.79; Rh 0.31 2.98 -2.79"}, "end of the exchange": {"nearest_neighbours_A": "1 Rh at 2.41, 2 Rh at 2.64, 3 Rh at 2.69, 1 Rh at 2.71, 2 Rh at 2.74", "height_over_the_clean_slab's_outermost_atom_A": 0.13, "most_displaced_atom_of_the_slab": "Rh, by 2.48 Å, with its neighbours 1 Ta at 2.41, 2 Rh at 2.58 Å", "place": "in the place of the atom that it pushed out", "adatom's_Bader_charge_e": 1.53, "adatom's_Hirshfeld_moment_muB": 0.0, "change_in_the_work_function_eV": -0.34, "atoms_around_the_adatom_A": "Ta 0.00 0.00 0.00; Rh -1.27 -1.26 1.61; Rh -0.02 2.64 -0.11; Rh 2.64 -0.02 -0.11; Rh -1.34 1.31 -1.93; Rh 1.31 -1.34 -1.93; Rh -1.34 -1.34 -1.91; Rh 1.32 1.32 -1.95; Rh -0.02 -2.74 -0.10; Rh -2.74 -0.02 -0.10; Rh 2.66 2.66 -0.13; Rh -2.70 2.65 -0.13; Rh 2.65 -2.71 -0.13; Rh -2.70 -2.70 -0.10; Rh -0.02 -0.02 -3.85"}, "rearranged structure": {"energy_over_the_lowest_site_eV": -0.259, "nearest_neighbours_A": "1 Rh at 2.60, 2 Rh at 2.63, 3 Rh at 2.64, 1 Rh at 2.67, 1 Rh at 2.68", "height_over_the_clean_slab's_outermost_atom_A": 0.05, "most_displaced_atom_of_the_slab": "Rh, by 2.61 Å, with its neighbours 1 Rh at 2.53, 1 Ta at 2.60, 1 Rh at 2.63, 1 Rh at 2.66, 1 Rh at 2.67, 1 Rh at 2.71, 2 Rh at 2.72, 1 Rh at 2.76 Å", "adatom's_Bader_charge_e": 1.42, "adatom's_Hirshfeld_moment_muB": -0.01, "cell's_moment_muB": 1.66, "change_in_the_work_function_eV": -0.35, "atoms_around_the_adatom_A": "Ta 0.00 0.00 0.00; Rh 2.60 0.01 0.04; Rh 1.32 1.32 -1.85; Rh 1.31 -1.33 -1.85; Rh -1.34 1.32 -1.84; Rh -1.34 -1.33 -1.84; Rh -0.01 2.64 -0.02; Rh -0.02 -2.67 -0.03; Rh -2.68 -0.01 -0.03; Rh -0.01 -0.01 -3.77; Rh 2.66 2.68 -0.05; Rh 2.65 -2.70 0.01; Rh -2.69 2.67 -0.05; Rh -2.69 -2.70 -0.05"}}, "clean_surface": {"work_function_eV": {"r²SCAN+rVV10": 5.21, "PBEsol": 5.24, "RPBE": 4.9}, "top_layer's_d_band_centre_from_the_Fermi_level_eV": {"r²SCAN+rVV10": {"Rh": -1.83}}}, "free_atom": {"moment_muB": {"r²SCAN+rVV10": 3.0, "PBEsol": 3.0, "RPBE": 3.0}}, "notes_on_the_results": {"doubts": ["The search met a structure in which the atom has gone beneath the surface, or displaced or reacted with its atoms, and which is 0.26 eV lower in r²SCAN+rVV10. So any barriers are those of a metastable adatom, and the barrier to that structure, which wasn't calculated, may be lower.", "For the lowest site, saddle of the hop, saddle of the exchange, end of the exchange and clean slab, the program warned in r²SCAN+rVV10 that it couldn't rule out a lower magnetic state.", "For the rearranged structure, the program warned in r²SCAN+rVV10 that it couldn't confirm the electronic state as the lowest."]}, "run_times": ["r²SCAN+rVV10 relaxation of a bulk metal in the DFT code (1 atoms): 9 s on 8 vCPUs (AMD EPYC).", "r²SCAN+rVV10 relaxation of a clean slab (80 atoms): 1,579 s on 16 vCPUs (AMD EPYC).", "search for sites and paths on the learned potential PET-MAD-S v1.6.0 (81 atoms): 217 s on 8 vCPUs (AMD EPYC).", "r²SCAN+rVV10 single points that steer the search in the DFT code, 3 runs (81 atoms): 463 to 830 s each on 16 vCPUs (AMD EPYC 9755, Intel Xeon).", "search for sites and paths on the learned potential PET-MAD-S v1.6.0, corrected to the DFT points so far, 2 runs (81 atoms): 245 to 286 s each on 8 vCPUs (AMD EPYC).", "r²SCAN+rVV10 points that settle a minimum, and its search for lower states, in the DFT code, 3 runs (81 atoms): 2,664 to 8,583 s each on 16 vCPUs (AMD EPYC, Intel Xeon).", "r²SCAN+rVV10 points that settle a saddle, and its search for lower states, in the DFT code, 2 runs (81 atoms): 3,553 to 6,374 s each on 16 vCPUs (Intel Xeon).", "r²SCAN+rVV10 single point of a clean slab, with the search for lower states, in the DFT code (80 atoms): 1,683 s on 16 vCPUs (AMD EPYC).", "r²SCAN+rVV10 states of a free atom in the DFT code (1 atoms): 49 s on 8 vCPUs (AMD EPYC).", "r²SCAN+rVV10 single points for the adatom's vibrations in the DFT code, 2 runs (81 atoms): 444 to 873 s each on 16 vCPUs (AMD EPYC, Intel Xeon).", "PBEsol relaxation of a bulk metal in the DFT code (1 atoms): 8 s on 8 vCPUs (AMD EPYC).", "PBEsol relaxation of a clean slab, 2 runs (80 atoms): 23 to 301 s each on 16 vCPUs (AMD EPYC).", "PBEsol single point of a clean slab, with the search for lower states, in the DFT code (80 atoms): 259 s on 16 vCPUs (AMD EPYC).", "PBEsol states of a free atom in the DFT code (1 atoms): 16 s on 8 vCPUs (AMD EPYC).", "PBEsol points that settle a minimum, and its search for lower states, in the DFT code (81 atoms): 612 s on 16 vCPUs (Intel Xeon).", "PBEsol points that settle a saddle, and its search for lower states, in the DFT code, 2 runs (81 atoms): 416 to 497 s each on 16 vCPUs (AMD EPYC).", "RPBE relaxation of a bulk metal in the DFT code (1 atoms): 8 s on 8 vCPUs (AMD EPYC).", "RPBE relaxation of a clean slab, 2 runs (80 atoms): 21 to 274 s each on 16 vCPUs (AMD EPYC).", "RPBE single point of a clean slab, with the search for lower states, in the DFT code (80 atoms): 300 s on 16 vCPUs (AMD EPYC).", "RPBE states of a free atom in the DFT code (1 atoms): 17 s on 8 vCPUs (AMD EPYC).", "RPBE points that settle a minimum, and its search for lower states, in the DFT code (81 atoms): 1,117 s on 16 vCPUs (Intel Xeon).", "RPBE points that settle a saddle, and its search for lower states, in the DFT code, 2 runs (81 atoms): 863 to 1,219 s each on 16 vCPUs (Intel Xeon)."]}